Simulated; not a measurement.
{"material": "amorphous Ta₂O₅", "defect": "interstitial B", "method": "These results are calculated by density functional theory, in the hybrid HSE06 unless a key names another functional. The film is modelled by 6 periodic cells, with no surface, which were chosen from 8 for a low energy and a wide gap. First the learned potential PET-MAD-S 1.6 quenched them from the melt at about 70 K/ps, with springs to keep hot anions from pairing. r²SCAN then aged each by keeping whichever of over 100 local disturbances lowered it, and r²SCAN+rVV10 relaxed it to zero stress. Plain r²SCAN then relaxed its atoms once more. Each site is a random hollow of a cell. The film only relaxes about the defect, and isn't melted or annealed with it, so an impurity that was there during growth may be bonded otherwise. The search can move the defect by a bond or more, and to another place at each charge. Our plane-wave PAW DFT code relaxed each charge at fixed volume and spin, first in r²SCAN (500 eV) from distorted starts and from the neighbouring charges' structures, and then in HSE06 (450 eV) from the best of those, at Γ. Spin–orbit coupling and zero-point motion are left out. Charged cells have Kumagai and Oba's correction, and vertical levels that of Gake et al., both in our own code, with the film's dielectric constants from perturbation theory in r²SCAN, at Γ in one to three of its cells.", "known_error": "In our tests, mostly on vacancies, H and main-group guests in oxides and nitrides, a site's thermodynamic level in HSE06 moved by 0.05 eV in VASP at the same structures (root mean square), by 0.2 in a cell four times as large, and by 0.2 with 60% more starts, which moved a mean of six sites by 0.1. Most hardly moved, and a few by 1 eV or more. Those starts moved HSE06's vertical levels by 0.4 eV, and formation energies in both HSE06 and r²SCAN by 0.2, apart from two sites in Si₃N₄. Where we compared them, HSE06's gaps of such cells lay from about 1.5 eV under measured ones (SiO₂ and AlN) to about 1 over (Nb₂O₅), so whether a level near an edge is in a real film's gap isn't settled.", "check_against_measurements": "In HSE06, eleven vertical levels in amorphous oxides were 0.9 eV from measured absorption, photoemission and detrapping energies (root mean square), which misses our bar of 0.6, though an absorption also has the attraction that these leave out. The error in a change was 1.2 eV, against 2.1 for predicting none. HSE06's thermodynamic levels in two silicate glasses failed against redox potentials in melts: under 80% of pairs were in order, and changes were worse than predicting none. A melt compensates each charge and these cells don't, and the errors follow the defect's charge, by about 1 eV for each unit.", "warnings": [], "definitions": "A level is the Fermi level at which two relaxed charges are equal in energy, whatever barrier lies between them. A vertical level keeps the atoms of its first charge, and has no attraction between electron and hole. Each method's edges are its own highest filled and lowest empty levels of the same cell with nothing added. They can be tail states, and they and the film's own traps can lie on the miscoordinated atoms that a fast quench leaves. U is the level at which a charge gains an electron less that at which it loses one. It is given only at sites where every carrier is on or beside the defect, and the spin on the B changes in both steps with no bond between anions made or broken, so its mean needn't be the difference of the mean levels. A carrier counts as spread if under about half of it lies in a sphere of 15 atoms' volume. So small a cell can't hold a shallow, hydrogen-like state. A state with no unpaired electron is spin-restricted. Each method has its own state of each charge, which is the lowest that it found, except that one with a spread carrier has to be 0.7 eV lower to count, and one with a carrier trapped elsewhere 0.5 eV. Charges that weren't tried can be lower, as the film itself can trap further carriers. A bond is any contact within 0.45 Å of the covalent radii's sum that no third atom bridges at over 80°. Formation energies have the Fermi level at the method's own valence edge, and exchange atoms with α-rhombohedral B. They leave out what the glass itself gained, where undoing the defect shows a gain. If the B held all the change, its formal valence would be the charge. An atom's spin or share is that in its Voronoi cell.", "charges_tried": ["+3", "+2", "+1"], "site": "3 of 6", "place_angstrom": [2.13, 3.16, 8.11], "the_host_cells_atoms_by_number_of_bonds_in_r2scan": {"O": {"2": 53, "3": 22}, "Ta": {"5": 11, "6": 16, "7": 3}}, "structure_before_relaxing_made_from_the_r2scan_host": {"lattice_angstrom": [[11.624, -0.407, 0.183], [-0.397, 11.579, -0.076], [0.184, -0.077, 10.814]], "positions_angstrom": {"O1": [2.91, 5.74, 5.23], "O2": [9.47, 3.87, 9.41], "O3": [9.46, 6.57, 5.04], "O4": [4.05, 11.35, 11.11], "O5": [1.87, 8.79, 4.01], "O6": [4.8, 4.68, 3.79], "O7": [8.58, 9.22, 6.25], "O8": [9.9, 10.97, 2.96], "O9": [0.18, 5.49, 5.6], "O10": [2.19, 9.93, 1.69], "O11": [-0.23, 8.32, 6.18], "O12": [9.39, 3.57, 1.46], "O13": [-0.16, 4.14, 3.32], "O14": [2.23, 11.22, 5.72], "O15": [3.24, 1.93, 1.43], "O16": [4.48, 6.99, 6.96], "O17": [4.44, 8.81, 9.88], "O18": [5.48, 8.97, 5.09], "O19": [1.56, 3.87, 1.14], "O20": [4.92, 6.21, 9.63], "O21": [5.24, 0.93, 8.6], "O22": [9.74, 9.31, 0.92], "O23": [8.48, 1.84, 3.33], "O24": [10.16, 2.31, 7.24], "O25": [7.59, 8.34, 3.46], "O26": [4.18, 1.59, 3.75], "O27": [10.09, -0.37, 7.92], "O28": [4.41, 3.44, 9.27], "O29": [1.49, 6.33, 2.96], "O30": [11.2, 1.51, 1.53], "O31": [-0.09, 6.08, 8.19], "O32": [5.13, 4.33, 6.66], "O33": [-0.27, 8.4, 2.58], "O34": [5.94, 2.55, 2.35], "O35": [7.23, 10.84, 2.43], "O36": [6.73, 3.68, 8.77], "O37": [1.76, 13.21, -1.05], "O38": [2.32, 7.27, 9.05], "O39": [6.88, 7.98, 7.79], "O40": [6.9, 8.16, 10.64], "O41": [7.65, 4.67, 3.51], "O42": [7.25, 4.02, 0.59], "O43": [9.58, 0.05, 10.85], "O44": [4.47, 10.83, 3.06], "O45": [11.07, 4.9, 0.4], "O46": [9.02, 6.4, 2.07], "O47": [0.69, 7.58, 11.17], "O48": [9.08, 4.74, 6.98], "O49": [2.39, 8.75, 6.8], "O50": [6.99, 10.84, 4.9], "O51": [8.37, 1.56, 9.04], "O52": [4.29, 4.05, 0.85], "O53": [3.9, 2.04, 6.41], "O54": [9.53, 7.35, 7.84], "O55": [-0.35, 10.74, 5.89], "O56": [5.95, 5.96, 11.87], "O57": [0.88, 0.93, 7.91], "O58": [3.18, -1.08, 8.9], "O59": [7.08, 11.04, 7.51], "O60": [3.07, 7.34, 1.13], "O61": [5.25, 8.53, 2.11], "O62": [0.72, -0.31, 0.19], "O63": [7.61, 5.75, 9.79], "O64": [0.04, 9.92, 8.49], "O65": [0.96, 2.04, 5.49], "O66": [4.92, 9.73, 7.63], "O67": [6.52, 6.42, 5.03], "O68": [2.02, 0.41, 3.39], "O69": [6.92, -0.78, 10.13], "O70": [1.96, 4.55, 9.61], "O71": [7.03, 2.34, 6.74], "O72": [9.84, 0.5, 5.37], "O73": [8.9, 9.35, 9.11], "O74": [9.72, 6.78, 10.38], "O75": [2.49, 3.43, 3.85], "Ta76": [10.29, 7.63, 1.27], "Ta77": [10.3, 11.22, 1.13], "Ta78": [0.98, 6.12, 9.67], "Ta79": [8.75, 0.09, 3.91], "Ta80": [5.81, 4.73, 10.26], "Ta81": [4.82, 5.68, 5.52], "Ta82": [10.14, 9.24, 7.38], "Ta83": [10.43, 6.03, 6.7], "Ta84": [1.26, 9.54, 5.57], "Ta85": [11.37, 3.35, 1.74], "Ta86": [1.44, 5.05, 4.26], "Ta87": [9.15, 4.9, 10.83], "Ta88": [5.32, 2.56, 7.62], "Ta89": [5.12, -0.74, 9.55], "Ta90": [1.64, 8.18, 2.1], "Ta91": [2.95, 3.08, 10.59], "Ta92": [7.98, 7.63, 9.27], "Ta93": [4.91, 7.6, 0.51], "Ta94": [6.03, 9.7, 3.36], "Ta95": [8.53, -0.27, 9.2], "Ta96": [7.65, 3.27, 2.39], "Ta97": [1.54, -0.26, 9.19], "Ta98": [6.67, 9.5, 6.53], "Ta99": [4.18, 3.25, 2.73], "Ta100": [2.67, 1.37, 5.02], "Ta101": [3.47, 0.06, 2.2], "Ta102": [11.16, 0.83, 6.7], "Ta103": [8.04, 6.6, 3.88], "Ta104": [8.47, 3.08, 7.84], "Ta105": [3.69, 8.22, 8.07], "B106": [2.13, 3.16, 8.11]}}, "gap_in_hse06_ev": 4.79, "gap_in_r2scan_ev": 3.71, "levels": [{"charges": "+3/+2", "above_valence_edge_in_hse06_ev": 4.13, "below_conduction_edge_in_hse06_ev": 0.67, "above_valence_edge_in_r2scan_ev": 3.33, "notes_on_hse06": ["Here a carrier lies mainly on the film's atoms beyond the defect's first neighbours at charge +2, in a trap that the film has anyway or that the defect made."]}, {"charges": "+2/+1", "above_valence_edge_in_hse06_ev": 4.36, "below_conduction_edge_in_hse06_ev": 0.43, "above_valence_edge_in_r2scan_ev": 3.7, "notes_on_hse06": ["Here a carrier lies mainly on the film's atoms beyond the defect's first neighbours at charge +2, in a trap that the film has anyway or that the defect made."]}], "vertical_levels": [{"from_charge": "+1", "to_charge": "+2", "above_valence_edge_in_hse06_ev": 3.24, "below_conduction_edge_in_hse06_ev": 1.56}], "states_in_hse06": [{"charge": "+3", "unpaired_electrons": 0, "lowest_of_the_charges_tried_at_fermi_levels": "below 4.13 eV", "formation_energy_in_r2scan_ev": -8.43, "correction_included_in_hse06_ev": 0.56, "bonds_of_the_added_B": "O at 1.34, O at 1.35, O at 1.39 Å", "unpaired_electrons_tried_in_either_method": [0], "starts": {"HSE06": 1, "r²SCAN": 12}, "largest_force_ev_per_angstrom": 0.027, "relaxed_positions_of_atoms_that_moved_over_0.15_angstrom": {"O1": [2.85, 5.87, 4.77], "O4": [4.33, 11.81, 10.9], "O5": [1.8, 8.98, 3.95], "O6": [4.9, 4.99, 3.47], "O8": [10.0, 10.62, 3.27], "O9": [0.17, 5.58, 5.4], "O10": [2.48, 10.12, 1.48], "O12": [9.2, 3.5, 1.54], "O13": [0.05, 4.0, 3.16], "O14": [2.3, 11.06, 5.89], "O16": [4.38, 6.81, 6.8], "O18": [5.59, 9.23, 4.98], "O19": [0.52, 2.79, 0.22], "O20": [4.94, 6.4, 9.39], "O21": [5.3, 1.22, 8.84], "O22": [9.32, 9.15, 0.91], "O23": [8.26, 1.97, 3.47], "O24": [10.38, 2.29, 7.45], "O26": [3.32, 2.84, 4.14], "O28": [4.6, 3.56, 8.99], "O29": [0.73, 6.89, 2.9], "O30": [10.51, 1.17, 2.17], "O32": [5.13, 4.2, 6.28], "O33": [-0.13, 9.37, 1.85], "O34": [5.7, 2.59, 2.55], "O35": [7.61, 10.94, 2.37], "O36": [6.9, 3.78, 8.63], "O37": [1.92, 13.75, -1.13], "O38": [2.35, 7.03, 9.14], "O43": [9.77, -0.13, 10.89], "O44": [4.92, 11.2, 2.93], "O45": [10.98, 4.8, 0.52], "O46": [9.2, 6.44, 2.26], "O48": [9.24, 4.66, 6.99], "O49": [2.37, 8.56, 6.97], "O50": [7.29, 10.96, 4.88], "O52": [4.57, 3.76, 0.51], "O53": [4.35, 1.66, 6.39], "O55": [-0.25, 10.72, 6.08], "O56": [5.7, 6.0, 11.71], "O57": [0.8, 0.94, 8.26], "O58": [3.27, -0.65, 9.05], "O59": [6.65, 11.0, 7.73], "O60": [3.07, 7.57, 1.27], "O61": [5.37, 8.79, 2.0], "O62": [0.67, -0.12, 0.32], "O64": [0.04, 9.81, 8.62], "O65": [1.23, 1.88, 5.79], "O66": [4.74, 9.56, 7.52], "O67": [6.42, 6.56, 5.01], "O68": [2.73, 0.41, 3.54], "O70": [1.74, 4.37, 9.69], "O71": [7.28, 2.33, 6.69], "O72": [10.17, 0.8, 5.29], "O75": [2.4, 4.69, 2.33], "Ta77": [10.28, 10.77, 1.42], "Ta78": [0.87, 6.06, 9.77], "Ta79": [9.01, 0.28, 3.91], "Ta80": [5.83, 4.87, 10.06], "Ta81": [4.76, 5.69, 5.26], "Ta84": [1.34, 9.46, 5.7], "Ta85": [11.0, 2.94, 1.77], "Ta86": [1.29, 5.42, 3.8], "Ta88": [5.57, 2.72, 7.41], "Ta89": [5.36, -0.8, 9.13], "Ta90": [1.62, 8.49, 2.04], "Ta91": [4.25, 2.07, 10.37], "Ta93": [4.9, 7.78, 0.51], "Ta94": [6.35, 9.85, 3.26], "Ta95": [8.63, -0.29, 9.43], "Ta96": [7.38, 3.3, 2.48], "Ta97": [1.46, -0.38, 9.34], "Ta99": [3.95, 3.63, 2.58], "Ta100": [2.88, 1.26, 5.24], "Ta101": [3.82, 0.06, 2.05], "Ta102": [11.25, 0.78, 6.84], "Ta104": [8.65, 3.04, 7.88], "Ta105": [3.75, 7.89, 8.14], "B106": [1.61, 3.1, 10.13]}}, {"charge": "+2", "unpaired_electrons": 1, "carriers": "some trapped elsewhere in the film", "lowest_of_the_charges_tried_at_fermi_levels": "above 4.13 eV and below 4.36 eV", "formation_energy_in_r2scan_ev": -5.11, "correction_included_in_hse06_ev": 0.31, "bonds_of_the_added_B": "O at 1.35, O at 1.36, O at 1.37 Å", "atoms_with_most_spin": [{"atom": "Ta91", "spin": 0.42, "from_the_added_atom_angstrom": 2.9, "bonds": "O at 1.92, O at 1.96, O at 2.02, O at 2.07, O at 2.10, O at 2.15 Å"}, {"atom": "Ta80", "spin": 0.2, "from_the_added_atom_angstrom": 4.5, "bonds": "O at 1.99, O at 2.01, O at 2.04, O at 2.06, O at 2.07, O at 2.10, O at 2.22 Å"}], "other_minima": [{"uncorrected_energy_over_this_in_hse06_ev": 0.07, "unpaired_electrons": 1}], "unpaired_electrons_tried_in_either_method": [1], "starts": {"HSE06": 2, "r²SCAN": 26}, "largest_force_ev_per_angstrom": 0.034, "relaxed_positions_of_atoms_that_moved_over_0.15_angstrom": {"O1": [2.8, 5.86, 4.76], "O3": [9.34, 6.59, 5.15], "O4": [4.34, 11.81, 10.94], "O6": [4.86, 5.02, 3.44], "O8": [9.91, 10.42, 3.37], "O9": [0.12, 5.59, 5.38], "O10": [2.45, 10.1, 1.49], "O13": [0.01, 3.9, 3.27], "O14": [2.29, 11.02, 5.9], "O15": [3.37, 1.91, 1.56], "O16": [4.41, 6.79, 6.78], "O18": [5.57, 9.21, 5.01], "O19": [0.38, 2.97, 0.31], "O20": [4.88, 6.42, 9.43], "O21": [5.29, 1.22, 8.85], "O22": [9.34, 8.95, 0.92], "O23": [8.36, 1.93, 3.39], "O24": [10.35, 2.27, 7.44], "O26": [3.34, 2.81, 4.2], "O28": [4.48, 3.62, 8.9], "O29": [0.67, 6.83, 2.8], "O30": [10.53, 0.94, 2.34], "O32": [5.13, 4.17, 6.23], "O33": [-0.2, 9.24, 1.92], "O34": [5.72, 2.62, 2.56], "O35": [7.59, 10.89, 2.39], "O36": [6.87, 3.7, 8.69], "O37": [1.87, 13.86, -0.97], "O38": [2.37, 7.12, 9.07], "O43": [9.75, -0.25, 10.97], "O44": [4.9, 11.21, 2.96], "O45": [10.86, 5.37, 0.47], "O46": [9.17, 6.39, 2.26], "O47": [0.83, 7.68, 11.07], "O48": [9.21, 4.63, 7.01], "O49": [2.42, 8.52, 6.93], "O50": [7.25, 10.97, 4.9], "O51": [8.46, 1.49, 9.15], "O52": [4.41, 3.87, 0.58], "O53": [4.34, 1.61, 6.41], "O55": [-0.25, 10.71, 6.12], "O56": [5.76, 6.0, 11.71], "O57": [0.79, 0.93, 8.33], "O58": [3.23, -0.64, 9.13], "O59": [6.65, 11.0, 7.78], "O60": [3.09, 7.51, 1.32], "O61": [5.34, 8.79, 2.0], "O62": [0.61, -0.23, 0.39], "O64": [0.03, 9.78, 8.63], "O65": [1.24, 1.85, 5.84], "O66": [4.71, 9.61, 7.54], "O68": [2.71, 0.39, 3.56], "O70": [1.69, 4.48, 9.83], "O71": [7.26, 2.31, 6.73], "O72": [10.19, 0.74, 5.31], "O74": [9.52, 6.86, 10.39], "O75": [2.33, 4.6, 2.39], "Ta76": [10.38, 7.38, 1.19], "Ta77": [10.23, 10.51, 1.5], "Ta79": [9.02, 0.19, 3.95], "Ta80": [5.78, 4.77, 10.09], "Ta81": [4.73, 5.67, 5.25], "Ta84": [1.35, 9.41, 5.73], "Ta85": [10.92, 2.69, 1.98], "Ta86": [1.24, 5.41, 3.81], "Ta88": [5.52, 2.72, 7.44], "Ta89": [5.35, -0.76, 9.18], "Ta90": [1.65, 8.46, 2.04], "Ta91": [4.29, 2.12, 10.43], "Ta94": [6.31, 9.81, 3.28], "Ta95": [8.64, -0.32, 9.5], "Ta96": [7.43, 3.26, 2.45], "Ta97": [1.42, -0.41, 9.4], "Ta99": [3.92, 3.62, 2.62], "Ta100": [2.88, 1.23, 5.27], "Ta101": [3.81, 0.05, 2.07], "Ta102": [11.26, 0.75, 6.89], "Ta104": [8.62, 3.0, 7.91], "Ta105": [3.85, 7.88, 8.16], "B106": [1.58, 3.19, 10.26]}}, {"charge": "+1", "unpaired_electrons": 0, "carriers": "on or beside the defect", "lowest_of_the_charges_tried_at_fermi_levels": "above 4.36 eV", "formation_energy_in_r2scan_ev": -1.41, "correction_included_in_hse06_ev": 0.06, "bonds_of_the_added_B": "O at 1.36, O at 1.37, O at 1.37 Å", "other_minima": [{"uncorrected_energy_over_this_in_hse06_ev": 0.15, "unpaired_electrons": 0}], "unpaired_electrons_tried_in_either_method": [0, 2], "starts": {"HSE06": 2, "r²SCAN": 35}, "largest_force_ev_per_angstrom": 0.016, "relaxed_positions_of_atoms_that_moved_over_0.15_angstrom": {"O1": [2.91, 5.85, 5.04], "O4": [4.26, 11.67, 10.98], "O6": [4.82, 4.86, 3.57], "O10": [2.23, 9.95, 1.53], "O13": [-0.24, 4.26, 3.28], "O14": [2.43, 10.96, 5.85], "O15": [3.39, 1.79, 1.6], "O16": [4.54, 6.8, 6.89], "O17": [4.42, 8.97, 9.93], "O19": [1.3, 3.64, 0.75], "O20": [4.78, 6.48, 9.52], "O21": [5.37, 1.2, 8.95], "O24": [10.31, 2.3, 7.29], "O26": [4.18, 2.11, 4.18], "O28": [4.48, 3.62, 8.99], "O29": [1.27, 6.43, 2.84], "O30": [11.01, 1.5, 1.75], "O32": [5.12, 4.16, 6.31], "O33": [-0.29, 8.59, 2.54], "O35": [7.37, 10.85, 2.49], "O36": [6.87, 3.69, 8.69], "O37": [1.99, 13.93, -0.96], "O44": [4.66, 10.98, 3.06], "O49": [2.45, 8.48, 6.95], "O52": [4.2, 3.93, 0.76], "O53": [4.05, 1.69, 6.7], "O55": [-0.18, 10.71, 6.09], "O56": [5.79, 5.94, 11.76], "O57": [0.85, 1.02, 8.19], "O58": [3.3, -0.63, 8.98], "O59": [6.68, 10.96, 7.78], "O62": [0.76, -0.09, 0.24], "O65": [1.22, 1.87, 5.64], "O66": [4.78, 9.54, 7.6], "O68": [2.44, 0.32, 3.51], "O69": [6.96, -0.76, 10.27], "O70": [1.71, 4.51, 9.47], "O72": [10.05, 0.55, 5.35], "O75": [2.32, 3.76, 3.4], "Ta81": [4.82, 5.68, 5.35], "Ta84": [1.41, 9.35, 5.74], "Ta86": [1.37, 5.2, 4.16], "Ta88": [5.42, 2.69, 7.53], "Ta89": [5.35, -0.78, 9.24], "Ta91": [4.42, 2.11, 10.56], "Ta100": [2.89, 1.13, 5.23], "Ta101": [3.62, -0.1, 2.09], "Ta105": [3.88, 7.83, 8.28], "B106": [1.94, 3.43, 10.28]}}]}